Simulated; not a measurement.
{"formula": "Bi2Se3", "space_group": "R-3m", "property": "sound speeds, the Debye temperature, and rough estimates of the thermal conductivity", "method": {"name": "Christoffel's equation for sound, starting from the crystal as relaxed in r²SCAN", "program": "dft", "run_in": "r²SCAN", "by_quantity": ["Debye temperature, longitudinal speed of sound, transverse speed of sound: r²SCAN, from the elastic constants"], "in_general": "The elastic constants, from strained cells in the ground state's own method, give the speeds and the Debye temperature. Cahill's model gives the conductivity of a glass, and Slack's formula a rough one for the crystal, with no scattering calculated and the anharmonicity guessed from Poisson's ratio. In our test on 51 measured crystals, with r²SCAN's elastic constants, Slack's was typically off by a factor of 2.6, either way. The ground state's own program gives the stresses. Our own scripts fit the elastic constants to them, and apply the published formulas.", "caveats": ["r²SCAN has no long-range dispersion forces, so any speed that rests on contacts between neutral layers, chains or molecules is unsure."]}, "notes": ["r²SCAN has no long-range dispersion forces, so any speed that rests on contacts between neutral layers, chains or molecules is unsure."], "values": {"longitudinal_sound_speed_of_a_polycrystal_in_km/s": 2.42, "shear_sound_speed_of_a_polycrystal_in_km/s": 1.42, "Debye_mean_of_the_sound_speeds_in_km/s": 1.44, "highest_sound_speed_in_any_direction_in_km/s": 3.28, "lowest_sound_speed_in_any_direction_in_km/s": 1.03, "acoustic_impedance_of_a_polycrystal_in_MRayl": 17.3, "Debye_temperature_from_the_elastic_constants_in_K": 138, "least_lattice_thermal_conductivity_at_300_K_by_Cahill's_model_in_W/(m_K)": 0.3, "lattice_thermal_conductivity_at_300_K_by_Slack's_formula_in_W/(m_K)": 1.9}, "structure": {"cell": {"a": 4.164, "c": 30.283}, "sites": [["Bi", "6c", 0, 0, 0.3975], ["Se", "3a", 0, 0, 0], ["Se", "6c", 0, 0, 0.2181]], "relaxed_in": "r²SCAN", "starting_structure": "a measured one from the Crystallography Open Database"}, "notes_on_the_results": {"notes": ["Sound, from the elastic constants by the DFT code's r²SCAN: in a polycrystal 2.42 km/s lengthwise and 1.42 in shear, from a bulk modulus of 22.5 GPa, a shear modulus of 14.5 GPa and a density of 7.17 g/cm³. Its acoustic impedance is 17.3 MRayl.", "The three waves' speeds in km/s are 3.26, 2.00 and 1.03 along a; 1.60, 1.09 and 1.09 along c. Over all directions they range from 1.03 to 3.28.", "Debye temperature: 138 K, from a mean speed of 1.44 km/s, which is over the single crystal's directions and weights the slowest waves most.", "Cahill's model gives 0.30 W/(m K) at 300 K for the conductivity that its lattice would have as a glass, which is roughly the least that it could have.", "Slack's formula gives 1.9 W/(m K) at 300 K, for 5 atoms in the primitive cell and a Grüneisen parameter of 1.43, which is only guessed from Poisson's ratio, 0.23. No scattering of phonons was calculated."]}, "run_times": {"this_calculation": ["r²SCAN relaxation in a fixed cell for the elastic constants, 4 runs (5 atoms, 432 k-points): from 21 s to 62 s (both of those: 4 steps) on 16 vCPUs (Intel Xeon), summing to 3.1 min.", "r²SCAN relaxation in a fixed cell for the elastic constants (5 atoms, 432 k-points, 3 steps): 25 s on 4 vCPUs (Intel Xeon).", "r²SCAN single point for the elastic constants (5 atoms, 432 k-points): 8 s on 4 vCPUs (Intel Xeon).", "Together these used 51 vCPU-minutes."]}}